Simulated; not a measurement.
{"formula": "SrAu2P4", "space_group": "Fddd", "property": "band gap under pressure", "method": {"name": "r²SCAN, from cells of slightly less and more volume with the shape and atoms relaxed, at 0 K", "program": "dft", "known_error": "In our tests of r²SCAN on nine mostly stiff crystals without moments, the gap's dE/d ln V was on average 1.0 eV from the measured one and its dE/dP 7 meV per GPa, though a soft crystal's error per GPa can be many times that."}, "notes": ["The slopes leave out spin–orbit coupling, which can change them."], "caution": "Some of these results are doubtful; see the notes after them.", "structure": {"origin_choice": 2, "cell": {"a": 6.182, "b": 9.184, "c": 21.999}, "sites": [["Sr", "8a", 0.125, 0.125, 0.125], ["Au", "16g", 0.125, 0.125, 0.2949], ["P", "32h", 0.0551, 0.014, 0.5476]], "relaxed_in": "r²SCAN", "starting_structure": "a calculated one, made by putting other elements into a structure from the Materials Project or the Crystallography Open Database and relaxing it with the learned potential PET-OMat"}, "values": {"gap_slope_with_pressure_meV_per_GPa": -1.3, "gap_slope_with_log_volume_eV": 0.05, "least_direct_gap_slope_with_log_volume_eV": 0.27, "hydrostatic_bulk_modulus_GPa": 40.4}, "ground_state": {"method": "r²SCAN", "program": "dft", "energy_above_hull_meV_per_atom": 22, "band_gap_eV": 0.16, "band_gap_with_spin_orbit_eV": 0.21, "magnetic_order": "none"}, "notes_on_the_results": {"notes": ["With 1% less and more volume (steps of 0.01 in ln V), and the shape and atoms relaxed, the pressure changes by +0.41 and −0.39 GPa, which is a bulk modulus of 40.4 GPa. Each 1% of volume changes a by −0.28%, b by 0.59% and c by 0.69%.", "The r²SCAN gap changes by +1 meV when squeezed and by +2 meV when stretched, so dE/d ln V is 0.05 eV and dE/dP is −1.3 meV per GPa. The two sides differ, so that slope is rough.", "The least direct gap changes by −2 meV when squeezed and by +3 meV when stretched, so its dE/d ln V is 0.27 eV and its dE/dP is −6.8 meV per GPa.", "A slope of under 1 eV in the volume is within the method's error, so even its sign is unsure.", "The remaining notes are on the crystal's structure and ground state.", "In r²SCAN, a gap as narrow as this crystal's is often half the real one, or less."]}, "run_times": {"this_property": ["r²SCAN relaxation in a fixed cell, 8 runs (14 atoms, 135 k-points): from 6 s (1 step) to 18 s (5 steps) on 16 vCPUs (AMD EPYC), summing to 1.7 min.", "r²SCAN single point with band energies, 3 runs (14 atoms, 96 k-points): from 8 s (bands at 81 k-points) to 22 s (bands at 97 k-points) on 16 vCPUs (AMD EPYC), summing to 43 s.", "Together these used 38 vCPU-minutes."]}}